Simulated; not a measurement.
{"formula": "KTcP", "space_group": "P4/nmm", "property": "electric field gradients and quadrupole couplings", "method": {"name": "r²SCAN+rVV10", "program": "dft", "known_error": "In our tests on 74 crystals, 83 quadrupole couplings of various elements lay typically 10% from the measured ones, and within 25% four times in five, though small ones can be far off."}, "notes": ["The gradients are for atoms at rest. Vzz is the tensor's principal value of largest size. A coupling is the size of eQVzz/h, for the isotope's tabulated quadrupole moment Q (Stone, IAEA, INDC(NDS)-0833, 2021)."], "caution": "Some of these results are doubtful; see the notes after them.", "structure": {"origin_choice": 2, "cell": {"a": 3.934, "c": 10.404}, "sites": [["K", "2c", 0.25, 0.25, 0.2917], ["Tc", "2a", 0.75, 0.25, 0], ["P", "2c", 0.25, 0.25, 0.8713]], "relaxed_in": "r²SCAN+rVV10", "starting_structure": "a calculated one from the Open Quantum Materials Database"}, "values": {"sites": {"K": {"Vzz_1e21_V_per_m2": -0.87, "asymmetry": 0.0, "Vzz_axis": "along c", "isotope": "39K", "quadrupole_coupling_size_MHz": 1.27, "highest_NQR_line_MHz": 0.633}, "Tc": {"Vzz_1e21_V_per_m2": 8.24, "asymmetry": 0.0, "isotope": "99Tc", "quadrupole_coupling_size_MHz": 25.7, "highest_NQR_line_MHz": 4.29}, "P": {"Vzz_1e21_V_per_m2": -1.19, "asymmetry": 0.0}}}, "ground_state": {"method": "r²SCAN+rVV10", "program": "dft", "energy_above_hull_meV_per_atom": 16, "magnetic_order": "none"}, "notes_on_the_results": {"notes": ["At Tc and P, a coarser mesh of k-points may change the gradient by up to a quarter, or by 0.04 × 10²¹ V/m² where it is small."]}, "run_times": {"this_property": ["r²SCAN+rVV10 single point with electric field gradients (6 atoms, 2,420 k-points): 12 s on 16 vCPUs (Intel Xeon).", "r²SCAN+rVV10 single point with electric field gradients (6 atoms, 1,152 k-points): 33 s on 4 vCPUs (Intel Xeon).", "Together these used 5.4 vCPU-minutes."]}}